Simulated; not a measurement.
{"formula": "Ba6P3ICl2", "space_group": "C2/m", "property": "Bader charges", "method": {"name": "r²SCAN+rVV10, with Bader's analysis of the density", "program": "our DFT code", "known_error": "In our tests on over 100 crystals, our DFT code's and VASP's mean charges of an element differed by 0.01 e in the median, and by about 0.3 e at most, in perchlorates, where our DFT code's match a calculation with all the electrons."}, "notes": ["A Bader charge is not an oxidation state: in a salt it's usually smaller, and in an alloy it also counts how the atoms share the space.", "Our own script averages the atoms' charges, and gives any maximum of the density on a bond between two like atoms of a non-metal or metalloid to those atoms.", "The values leave out spin–orbit coupling.", "The remaining notes are on the crystal's structure and ground state.", "The gap in r²SCAN+rVV10 is typically 20 to 30% too narrow, by our tests."], "structure": {"cell": {"a": 20.565, "b": 4.676, "c": 9.457, "beta": 104.13}, "sites": [["Ba", "4i", 0.1609, 0, 0.0984], ["Ba", "4i", 0.177, 0, 0.5689], ["Ba", "4i", 0.4934, 0, 0.7769], ["P", "2a", 0, 0, 0], ["P", "4i", 0.3341, 0, 0.6689], ["I", "2c", 0, 0, 0.5], ["Cl", "4i", 0.332, 0, 0.1649]], "relaxed_in": "r²SCAN+rVV10", "starting_structure": "a calculated one from the Alexandria database"}, "values": {"mean_charges_e": {"Ba": 1.37, "P": -1.89, "I": -0.81, "Cl": -0.88}, "mean_basin_volumes_Å3": {"Ba": 30.0, "P": 43.6, "I": 51.1, "Cl": 39.4}}, "ground_state": {"method": "r²SCAN+rVV10", "program": "our DFT code", "energy_above_hull_meV_per_atom": 17, "magnetic_order": "none"}, "run_times": {"this_property": ["Our DFT code, r²SCAN+rVV10 single point with Bader charges (12 atoms, 96 k-points): 9 s on 16 vCPUs (AMD EPYC)."]}}